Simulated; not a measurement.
{"formula": "BaZrSi2O7", "space_group": "C2", "property": "electric field gradients and quadrupole couplings", "method": {"name": "r²SCAN", "program": "dft", "known_error": "In our tests on 74 crystals, 83 quadrupole couplings of various elements lay typically 10% from the measured ones, and within 25% four times in five, though small ones can be far off."}, "notes": ["The gradients are for atoms at rest. Vzz is the tensor's principal value of largest size. A coupling is the size of eQVzz/h, for the isotope's tabulated quadrupole moment Q (Stone, IAEA, INDC(NDS)-0833, 2021). A site's number counts its element's sites in the structure's order.", "The remaining notes are on the crystal's structure and ground state.", "The gap in r²SCAN is typically 20 to 30% too narrow, by our tests."], "values": {"sites": {"Ba": {"Vzz_1e21_V_per_m2": 19.7, "asymmetry": 0.73, "isotope": "137Ba", "quadrupole_coupling_size_MHz": 112, "highest_NQR_line_MHz": 61.0}, "Zr": {"Vzz_1e21_V_per_m2": -6.82, "asymmetry": 0.09, "isotope": "91Zr", "quadrupole_coupling_size_MHz": 29.0, "highest_NQR_line_MHz": 8.69}, "Si": {"Vzz_1e21_V_per_m2": -2.97, "asymmetry": 0.79}, "O1": {"Vzz_1e21_V_per_m2": 8.28, "asymmetry": 0.32, "Vzz_axis": "at 21° to its shortest bond (to Si)", "isotope": "17O", "quadrupole_coupling_size_MHz": 5.12, "highest_NQR_line_MHz": 1.51}, "O2": {"Vzz_1e21_V_per_m2": 6.46, "asymmetry": 0.48, "Vzz_axis": "at 18° to its shortest bond (to Si)", "isotope": "17O", "quadrupole_coupling_size_MHz": 4.0, "highest_NQR_line_MHz": 1.15}, "O3": {"Vzz_1e21_V_per_m2": 6.05, "asymmetry": 0.27, "Vzz_axis": "towards a neighbouring Si", "isotope": "17O", "quadrupole_coupling_size_MHz": 3.75, "highest_NQR_line_MHz": 1.11}, "O4": {"Vzz_1e21_V_per_m2": 5.89, "asymmetry": 0.33, "Vzz_axis": "towards a neighbouring Si", "isotope": "17O", "quadrupole_coupling_size_MHz": 3.65, "highest_NQR_line_MHz": 1.07}}}, "structure": {"cell": {"a": 7.192, "b": 8.848, "c": 4.718, "beta": 98.82}, "sites": [["Ba", "2a", 0, 0, 0], ["Zr", "2a", 0, 0.5931, 0], ["Si", "4c", 0.2066, 0.2704, 0.4312], ["O", "2b", 0, 0.2029, 0.5], ["O", "4c", 0.1481, 0.77, 0.2739], ["O", "4c", 0.164, 0.4287, 0.2533], ["O", "4c", 0.2117, 0.6449, 0.7721]], "relaxed_in": "r²SCAN", "starting_structure": "a calculated one from the Alexandria database"}, "ground_state": {"method": "r²SCAN", "program": "dft", "energy_above_hull_meV_per_atom": 76, "magnetic_order": "none"}, "notes_on_the_results": {"notes": ["By Löwdin's projections, O1's p orbital along the axis of Vzz holds 1.59 electrons, and the two across it 1.79 each on average; O2's p orbital along the axis of Vzz holds 1.61 electrons, and the two across it 1.76 each on average; O3's p orbital along the axis of Vzz holds 1.60 electrons, and the two across it 1.76 each on average. These counts move charge from anions to cations, so they compare only between sites with like neighbours, and to about 0.03 electron. In our tests such counts followed large changes of a gradient, but not always those of about 10%.", "The remaining notes are on the crystal's structure and ground state.", "The crystal lies 76 meV per atom above another structure of this formula, one built by analogy with a form of SrZrSi₂O₇, in space group P2_1/c."]}, "run_times": {"this_property": ["r²SCAN single point with electric field gradients (11 atoms, 288 k-points): 24 s on 4 vCPUs (AMD EPYC).", "r²SCAN single point (11 atoms, 288 k-points): 33 s on 4 vCPUs (AMD EPYC).", "Together these used 3.8 vCPU-minutes."]}}